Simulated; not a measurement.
{"formula": "SrMgZnF6", "space_group": "P-31c", "property": "point defect", "of": {"defect": "Er on Sr's site"}, "method": {"name": "HSE06 supercell at one k-point, with the atoms held where r²SCAN left them after a search in PBEsol, and corrected for its size, with the 4f electrons of Er held in the core, as many as Er³⁺ has", "program": "VASP 6.6.1, with our DFT code for the band gap and the permittivities, and pydefect 0.10.1 for the correction", "known_error": "This sort of defect wasn't checked systematically, but donors' levels deeper than 0.1 eV were 0.3 eV from measured ones on average, and anion vacancies' 0.5 eV; any level at which the 4f shell of Er gains or loses an electron is missing, and so is any charge that needs one."}, "notes": ["Charges from +1 to −1 were calculated, in a supercell of 72 atoms whose images lie 10.4 Å apart. There, at one mean-value k-point, away from Γ, VASP relaxed ten defect structures with PBEsol, and then, with r²SCAN, the best at each charge that the defect held. A relaxation stops, often at its first step in the second functional, once it is predicted to gain under 4 meV more in the first or 8 meV in the second, and that gain is counted. One that runs out of steps may have up to 50 meV left. The size correction (after Kumagai and Oba) uses a static permittivity of 6.3 to 7.4 by axis.", "This Er has its usual valence at a charge of +1, so at −1 the last electrons may be trapped on the host's atoms beside it. Only the nearest neighbours are listed, so longer bonds may be left out.", "The remaining notes are on the crystal's structure and ground state.", "The gap of a halide in r²SCAN is typically 25 to 35% too narrow, by our tests."], "caution": "Some of these results are doubtful; see the notes after them.", "structure": {"cell": {"a": 5.268, "c": 10.397}, "sites": [["Sr", "2b", 0, 0, 0], ["Mg", "2c", "1/3", "2/3", 0.25], ["Zn", "2d", "2/3", "1/3", 0.25], ["F", "12i", 0.0065, 0.3696, 0.1439]], "relaxed_in": "r²SCAN", "starting_structure": "a calculated one from the Alexandria database"}, "values": {"host_band_gap_eV": 7.86, "stable_charges": null, "transition_levels": [{"charges": "+1/-1", "above_valence_band_eV": null, "below_conduction_band_eV": null}]}, "ground_state": {"method": "r²SCAN", "program": "our DFT code", "energy_above_hull_meV_per_atom": 17, "magnetic_order": "none"}, "notes_on_the_results": {"notes": ["VASP then ran HSE06 on three of the defect's structures and on the perfect cell, with the atoms held. Those are the states that were stable in r²SCAN or might become so, and the hybrid hasn't tested any other charge. The valence-band top is the perfect cell's highest level, moved by r²SCAN's step from its k-point to the true top, and the gap of 7.9 eV is HSE06's by our DFT code.", "As the Fermi level rises through the gap, the defect's charge seems to go from +1 to −1. (+1/−1) isn't settled: at a charge of 0, the study in r²SCAN, with self-interaction taken out, traps its electron, and the hybrid binds it less than that study does, and by under 0.6 eV if at all, on a structure from that study. Whatever that state's energy, the charges +1 and −1 cross 6.96 eV above the valence-band top and 0.90 eV below the conduction-band bottom, so the donor level is at least that deep. The charge of −1 may not be stable at all, since the state at a charge of 0 may lie lower.", "Counting from the valence-band top, the study from r²SCAN's energies, in the same gap, has (+1/0) at 6.32 eV; (0/−1) unsettled at 7.39 eV. That study's energy at a charge of 0 isn't plain r²SCAN's, whose self-interaction tends to spread a carrier. The trapped electron's energy is taken from its orbital, as calculated in the same structure without that carrier.", "At a charge of +1, it has 6 F at 2.21 Å, where Sr had 6 F at 2.44 Å. At a charge of −1, it has 6 F at 2.13 to 2.33 Å, where Sr had 6 F at 2.44 Å, and one F atom has moved 1.8 Å off its site.", "With self-interaction taken out, the study in r²SCAN traps an electron 1.54 eV from the conduction-band bottom, at a charge of 0. Methods can differ by half an eV or more on such a carrier, even on one structure.", "The 4f electrons of Er are held in the core, so any band edge, level or trapping that they would bring is left out. At a charge of −1 the extra electrons spread widely from each of the search's usual starting structures that settled in PBEsol, whose conduction band lies too low. So three distorted starting structures were relaxed again at a k-point where that band lies 0.82 eV higher. The lowest structure that kept those electrons localised was relaxed in r²SCAN at the usual k-point, and kept them there too.", "These further numbers aren't settled. A state at a charge of 0 isn't counted, since a carrier is bound less than in r²SCAN with its self-interaction taken out. If it is counted, then by HSE06's own states, at +1, 0 and −1, the metastable (+1/0) lies 0.27 eV below the conduction-band bottom.", "HSE06 often makes so wide a gap too narrow, by a few tenths of an eV or, in the widest, by over 2 eV, so levels may lie further from one edge or both than is given, and one just inside the true gap may be missed."]}, "run_times": {"this_property": ["Our DFT code, r²SCAN single point (18 atoms, 48 k-points): 7 s on 4 vCPUs (Intel Xeon).", "Our DFT code, HSE06 single point with band energies (18 atoms, 32 k-points, bands at 1 k-point): 26 s on 16 vCPUs (AMD EPYC).", "Our DFT code, r²SCAN single point with band energies (18 atoms, 75 k-points, bands at 4 k-points): 9 s on 4 vCPUs (Intel Xeon).", "Our DFT code, r²SCAN DFPT Γ-point phonons, permittivity and Born charges with their ground state (18 atoms, 48 k-points, further k-points of its own for the field's response): 34 s on 16 vCPUs (AMD EPYC).", "pydefect, finite-size charge corrections, 16 runs: 2 to 5 s each on 4 vCPUs (AMD EPYC), summing to 50 s.", "Its runs, timed or not, include those on the perfect crystal, and the semilocal search for the defect's structures."]}}